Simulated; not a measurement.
{"formula": "MgZnNiTi3O9", "space_group": "P3", "property": "Bader charges", "method": {"name": "r²SCAN+U (U = 2.4 eV on Ni and 1.4 eV on Ti), with Bader's analysis of the density", "program": "our DFT code", "known_error": "In our tests on over 100 crystals, our DFT code's and VASP's mean charges of an element differed by 0.01 e in the median, and by about 0.3 e at most, in perchlorates, where our DFT code's match a calculation with all the electrons."}, "notes": ["Sites are numbered by element in the order of the structure's list, and are given only where an element's atoms differ by 0.05 e or more.", "A Bader charge is not an oxidation state: in a salt it's usually smaller, and in an alloy it also counts how the atoms share the space.", "Our own script averages the atoms' charges, and gives any maximum of the density on a bond between two like atoms of a non-metal or metalloid to those atoms.", "The remaining notes are on the crystal's structure and ground state.", "In our tests on oxides of divalent Mn or Ni, the gap in r²SCAN with a U was mostly too narrow, by up to 1.8 eV.", "r²SCAN+U can choose the wrong magnetic order, or give one to a crystal that really has none."], "caution": "The crystal's structure or ground state is in some doubt; see the notes after the results.", "values": {"mean_charges_e": {"Mg": 1.77, "Zn": 1.4, "Ni": 1.36, "Ti": 2.35, "O": -1.29}, "charges_of_unlike_sites_e": {"O1": -1.32, "O2": -1.25, "O3": -1.3, "O4": -1.3, "O5": -1.32, "O6": -1.25}, "mean_basin_volumes_Å3": {"Mg": 4.7, "Zn": 8.8, "Ni": 8.9, "Ti": 6.9, "O": 12.3}}, "structure": {"cell": {"a": 5.058, "c": 13.861}, "sites": [["Mg", "1a", 0, 0, 0], ["Mg", "1b", "1/3", "2/3", 0.3322], ["Zn", "1a", 0, 0, 0.7125], ["Zn", "1c", "2/3", "1/3", 0.6578], ["Ni", "1b", "1/3", "2/3", 0.0379], ["Ni", "1c", "2/3", "1/3", 0.3705], ["Ti", "1a", 0, 0, 0.2089], ["Ti", "1a", 0, 0, 0.4971], ["Ti", "1b", "1/3", "2/3", 0.5406], ["Ti", "1b", "1/3", "2/3", 0.8325], ["Ti", "1c", "2/3", "1/3", 0.1638], ["Ti", "1c", "2/3", "1/3", 0.8743], ["O", "3d", 0.0175, 0.6473, 0.9338], ["O", "3d", 0.0201, 0.7049, 0.5988], ["O", "3d", 0.0357, 0.3522, 0.4397], ["O", "3d", 0.3141, 0.0166, 0.1071], ["O", "3d", 0.3518, 0.3141, 0.2665], ["O", "3d", 0.3705, 0.0176, 0.7746]], "relaxed_in": "r²SCAN+U (U = 2.4 eV on Ni and 1.4 eV on Ti)", "starting_structure": "a calculated one from the Materials Project"}, "ground_state": {"method": "r²SCAN+U", "program": "our DFT code", "energy_above_hull_meV_per_atom": 12, "magnetic_order": "ferrimagnetic", "kind_of_order_is_decided_in_this_method": false}, "notes_on_the_results": {"notes": ["The remaining notes are on the crystal's structure and ground state.", "The magnetic order is undecided, since the lowest states are too close to rank with confidence. Its opposed Ni moments are equal, as in an antiferromagnet, and it counts as ferrimagnetic only because no symmetry relates their sites."]}, "run_times": {"this_property": ["Our DFT code, r²SCAN+U single point with Bader charges (30 atoms, 150 k-points, spin-polarised): 76 s on 16 vCPUs (AMD EPYC)."]}}